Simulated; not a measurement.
{"formula": "TiCuSiAs", "space_group": "P4/nmm", "property": "Bader charges", "method": {"name": "r²SCAN, with Bader's analysis of the density", "program": "our DFT code", "known_error": "In our tests on over 100 crystals, our DFT code's and VASP's mean charges of an element differed by 0.01 e in the median, and by about 0.3 e at most, in perchlorates, where our DFT code's match a calculation with all the electrons."}, "notes": ["A Bader charge is not an oxidation state: in a salt it's usually smaller, and in an alloy it also counts how the atoms share the space.", "Our own script averages the atoms' charges, and gives any maximum of the density on a bond between two like atoms of a non-metal or metalloid to those atoms.", "Electrons between the atoms, as in an electride, count as an atom's unless the density has a maximum there."], "values": {"mean_charges_e": {"Ti": 1.4, "Cu": 0.11, "Si": -0.53, "As": -0.98}, "mean_basin_volumes_Å3": {"Ti": 10.1, "Cu": 11.8, "Si": 16.7, "As": 19.7}}, "structure": {"origin_choice": 2, "cell": {"a": 3.533, "c": 9.339}, "sites": [["Ti", "2c", 0.25, 0.25, 0.285], ["Cu", "2a", 0.75, 0.25, 0], ["Si", "2b", 0.75, 0.25, 0.5], ["As", "2c", 0.25, 0.25, 0.8108]], "relaxed_in": "r²SCAN", "starting_structure": "a calculated one from the Materials Project"}, "ground_state": {"method": "r²SCAN", "program": "our DFT code", "energy_above_hull_meV_per_atom": 47, "magnetic_order": "none"}, "run_times": {"this_property": ["Our DFT code, r²SCAN single point with Bader charges (8 atoms, 768 k-points): 28 s on 4 vCPUs (AMD EPYC)."]}}